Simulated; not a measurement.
{"series": "Capture at the levels of P_N–v_N in wurtzite GaN", "what_changes": "the charge", "about": "These values are gathered from the members' own records, and the series may have further members that aren't given here. A pair of members is compared in the methods that have both. The methods disagree on it if two put it in opposite orders, each by more than any stated margin, and it's otherwise too close to tell if one is within that margin. Signs are counted likewise. A percentage is null where the mean size is within the margin. Agreement between methods doesn't show that they're right.", "quantities": [{"quantity": "the level above the valence band, in eV", "methods_and_checks": ["DFT, in supercells of 120 to 224 sites, with the screened hybrid HSE06, r²SCAN with 1/ε∞ of exact exchange (DD-r²SCAN), the middle-range hybrid HISS and plain r²SCAN. Each has its own band edges and its own curves, along the line between the two charges' minima. A small v is a vacancy. HSE06's levels passed their lab check, missing 55 measured ones, mostly in Si, Ge and GaN, by 0.13 eV on average (10% of the gap), while HISS's and r²SCAN's failed it. HSE06's differences within a host missed by 0.14 eV, nearly their own mean size, its only three in oxides were about 0.4 eV too shallow, and no gate oxide or silicon nitride was checked."], "members": [{"member": "(+3/+2)", "note": "+2 is never the stable charge. It's outside the gap in r²SCAN.", "HSE06": 0.5, "DD-r²SCAN": 0.71, "HISS": 0.95, "r²SCAN": -0.09}, {"member": "(+2/+1)", "note": "+2 is never the stable charge. It's outside the gap in r²SCAN.", "HSE06": 0.39, "DD-r²SCAN": 0.67, "HISS": 0.84, "r²SCAN": -0.13}, {"member": "(+1/0)", "note": "Its own record has further notes.", "HSE06": 2.69, "DD-r²SCAN": 2.88, "HISS": 3.18, "r²SCAN": 2.05}, {"member": "(0/-1)", "HSE06": 2.84, "DD-r²SCAN": 3.12, "HISS": 3.3, "r²SCAN": 2.28}], "agreement": {"margin": 0.03, "all methods": {"on_each_pair's_order": {"agree": 6, "disagree": 0}}, "DD-r²SCAN against HSE06": {"on_each_member's_sign": {"agree": 4, "disagree": 0}, "on_each_pair's_order": {"agree": 6, "disagree": 0}, "mean_difference": 0.24, "mean_absolute_difference_as_percent_of_the_mean_size": 15.0, "mean_absolute_difference_in_changes_between_members_as_percent_of_their_mean_size": 3.6}, "HISS against HSE06": {"on_each_member's_sign": {"agree": 4, "disagree": 0}, "on_each_pair's_order": {"agree": 6, "disagree": 0}, "mean_difference": 0.463, "mean_absolute_difference_as_percent_of_the_mean_size": 28.8, "mean_absolute_difference_in_changes_between_members_as_percent_of_their_mean_size": 1.4}, "r²SCAN against HSE06": {"on_each_pair's_order": {"agree": 6, "disagree": 0}, "mean_difference": -0.578, "mean_absolute_difference_as_percent_of_the_mean_size": 36.0, "mean_absolute_difference_in_changes_between_members_as_percent_of_their_mean_size": 4.1}}}, {"quantity": "the mean of the two charges' relaxation energies, in eV", "methods_and_checks": ["DFT, in supercells of 120 to 224 sites, with the screened hybrid HSE06, r²SCAN with 1/ε∞ of exact exchange (DD-r²SCAN), the middle-range hybrid HISS and plain r²SCAN. Each has its own band edges and its own curves, along the line between the two charges' minima. A small v is a vacancy. These missed their lab check: 20 in HSE06, mostly in GaN, were too large by 0.17 eV on average (53% of their mean), as an offset and not a factor, though changes within a host were good to 28%."], "members": [{"member": "(+3/+2)", "note": "+2 is never the stable charge.", "HSE06": 0.87, "DD-r²SCAN": 0.89, "HISS": 0.94, "r²SCAN": 0.78}, {"member": "(+2/+1)", "note": "+2 is never the stable charge. r²SCAN's rests on an extended curve.", "HSE06": 0.77, "HISS": 0.89, "r²SCAN": 0.65}, {"member": "(+1/0)", "note": "Its own record has further notes.", "HSE06": 0.75, "DD-r²SCAN": 0.78, "HISS": 0.85, "r²SCAN": 0.69}, {"member": "(0/-1)", "HSE06": 0.69, "DD-r²SCAN": 0.73, "r²SCAN": 0.64}]}, {"quantity": "the classical barrier to capturing an electron, in eV, where the level is in the gap and the curves give one under 2.5", "methods_and_checks": ["DFT, in supercells of 120 to 224 sites, with the screened hybrid HSE06, r²SCAN with 1/ε∞ of exact exchange (DD-r²SCAN), the middle-range hybrid HISS and plain r²SCAN. Each has its own band edges and its own curves, along the line between the two charges' minima. A small v is a vacancy. These missed their lab check: half of 16 in HSE06 were 0.12 to 2.3 eV where the measured activation energy is under 0.09, so a high one doesn't show that the real capture is slow."], "members": [{"member": "(+3/+2)", "note": "+2 is never the stable charge. HSE06's and DD-r²SCAN's rest on an extended curve."}, {"member": "(+2/+1)", "note": "+2 is never the stable charge."}, {"member": "(+1/0)", "note": "Its own record has further notes. DD-r²SCAN's and HISS's rest on an extended curve.", "HSE06": 0.02, "DD-r²SCAN": 0.0, "HISS": 0.0, "r²SCAN": 0.05}, {"member": "(0/-1)", "HSE06": 0.04, "DD-r²SCAN": 0.01, "HISS": 0.0}]}, {"quantity": "the classical barrier to capturing a hole, in eV, where the level is in the gap and the curves give one under 2.5", "methods_and_checks": ["DFT, in supercells of 120 to 224 sites, with the screened hybrid HSE06, r²SCAN with 1/ε∞ of exact exchange (DD-r²SCAN), the middle-range hybrid HISS and plain r²SCAN. Each has its own band edges and its own curves, along the line between the two charges' minima. A small v is a vacancy. These missed their lab check: half of 16 in HSE06 were 0.12 to 2.3 eV where the measured activation energy is under 0.09, so a high one doesn't show that the real capture is slow."], "members": [{"member": "(+3/+2)", "note": "+2 is never the stable charge.", "HSE06": 0.04, "DD-r²SCAN": 0.01, "HISS": 0.0}, {"member": "(+2/+1)", "note": "+2 is never the stable charge.", "HSE06": 0.04, "DD-r²SCAN": 0.0, "HISS": 0.0}, {"member": "(+1/0)", "note": "Its own record has further notes."}, {"member": "(0/-1)"}]}]}